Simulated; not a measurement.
{"formula": "Y3Al5O12", "space_group": "Ia-3d", "property": "the elastic constants, and the bulk, shear and Young's moduli", "method": {"name": "small strains, starting from the crystal as relaxed in PBE+D3", "program": "our DFT code", "run_in": "PBE+D3", "as_run": ["Our DFT code strained the relaxed crystal, in PBE+D3."], "in_general": "The cell is strained slightly along each independent direction, its atoms are relaxed, and the elastic constants are read from the stresses, in the ground state's own method and magnetic order. The moduli are Hill's means for a dense polycrystal at 0 K. They say how a perfect crystal gives at first, and nothing of when it yields or breaks. Our DFT code, VASP or ABINIT gives the forces and stresses, and our own scripts fit the constants to them. Outside our DFT code they also relax the atoms, and they correct VASP's stress for its cutoff."}, "notes": ["Our DFT code strained the relaxed crystal, in PBE+D3."], "structure": {"cell": {"a": 12.03}, "sites": [["Y", "24c", 0.125, 0, 0.25], ["Al", "16a", 0, 0, 0], ["Al", "24d", 0.375, 0, 0.25], ["O", "96h", 0.0304, 0.0511, 0.649]], "relaxed_in": "PBE+D3", "starting_structure": "a measured one from the Crystallography Open Database"}, "values": {"bulk_modulus_in_GPa": 177, "shear_modulus_in_GPa": 106, "Young's_modulus_in_GPa": 264}, "notes_on_the_results": {"notes": ["Elastic constants in GPa (atoms relaxed under strains of about 1%): C₁₁ = 315, C₁₂ = 107, C₄₄ = 107.", "A polycrystal, by Hill's mean: bulk modulus 177 GPa, shear modulus 106 GPa, Young's modulus 264 GPa, Poisson's ratio 0.25."]}, "run_times": {"this_calculation": ["Our DFT code, PBE+D3 relaxation in a fixed cell for the elastic constants, 2 runs (80 atoms, 3×3×3 k-mesh, 5 steps): 25 s each on 16 vCPUs (AMD EPYC)."]}}